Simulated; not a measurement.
{"formula": "AgMnPaS4", "space_group": "Imma", "property": "relaxed structure and formation energy", "method": {"name": "r²SCAN", "program": "dft", "known_error": "On compounds of Pa to Cm in our tests, with or without rVV10, it missed over 50 measured formation enthalpies by 0.07 to 0.08 eV per atom and 147 volumes by 2.2% on average. Its competing phases and elements may have used any of our builds. Put on one zero, their energies agreed within 0.13 meV per atom in nine of ten, but about one magnetic run in fifty ended in another state."}, "notes": ["A learned potential took the relaxation's first steps, and DFT finished it. No distortion of lower symmetry was looked for, except any that an order of spins or orbitals brings, so the crystal may be unstable against one.", "The values with spin–orbit coupling rest on a further run, with no atom moved and the spins started along c. All the others leave it out. With Pa to Cm we haven't tested the coupling's effect on the formation energy against measurement, and it can differ much between functionals and between programs.", "The hull is built from a list of measured and predicted phases of these elements, in the same method. Most of those were relaxed by a learned potential and then loosely by DFT, which in a few left the potential's cell as it was.", "In our tests the cohesive energies of 22 transition metals missed by 0.4 eV per atom on average, and a compound carries its elements' errors in proportion.", "In our tests the cohesive energies of Th to Cm missed by up to 1 eV per atom.", "A label such as S1 counts that element's sites, in the structure's order.", "Our list of phases has no other structure of this formula, so none was compared.", "Few compounds of Pa have been made, so a missing competing phase is likelier than usual.", "Protactinium has no stable isotope, so this crystal is radioactive.", "Its gap is called direct or indirect in the zone of the magnetic cell, which is twice as large as the crystal's primitive cell and folds its bands.", "With spin–orbit coupling a gap in r²SCAN is usually too narrow, so it needn't be nearer the real one than the gap without.", "r²SCAN can choose the wrong magnetic order, or give one to a crystal that really has none."], "caution": "Some of these results are doubtful; see the notes after them.", "structure": {"cell": {"a": 7.541, "b": 8.177, "c": 10.321}, "sites": [["Ag", "4e", 0, 0.25, 0.6692], ["Mn", "4c", 0.25, 0.25, 0.25], ["Pa", "4a", 0, 0, 0], ["S", "8h", 0, 0.0386, 0.251], ["S", "8i", 0.2315, 0.25, 0.9965]], "relaxed_in": "r²SCAN", "before_relaxation": {"source": "a calculated one from the Alexandria database", "space_group": "Imma", "cell": {"a": 7.564, "b": 8.177, "c": 10.314}, "sites": [["Ag", "4e", 0, 0.25, 0.6689], ["Mn", "4c", 0.25, 0.25, 0.25], ["Pa", "4a", 0, 0, 0], ["S", "8h", 0, 0.0415, 0.2525], ["S", "8i", 0.2312, 0.25, 0.9975]]}}, "values": {"formation_energy_eV_per_atom": -1.248, "energy_above_hull_meV_per_atom": 0, "cohesive_energy_eV_per_atom": 4.72, "band_gap_eV": 0.82, "gap_is_direct": true, "least_direct_gap_eV": 0.82, "density_g_per_cm3": 5.45, "volume_Å3_per_atom": 22.73, "magnetic_order": "antiferromagnetic", "kind_of_order_is_decided_in_this_method": true, "net_moment_μB_per_formula_unit": 0.0, "formation_energy_with_spin_orbit_eV_per_atom": -1.255, "band_gap_with_spin_orbit_eV": 0.67, "dimensions_of_bonding": 3, "is_polar": false, "nearest_neighbours_Å": {"Ag–S": 2.5, "Mn–S": 2.56, "Pa–S": 2.61}, "neighbours": {"Ag": "4 S (2 at 2.50 and 2 at 2.65 Å) [AgS₄, with angles of 100, 102 and 142°]", "Mn": "6 S (4 at 2.56 and 2 at 2.62 Å) [MnS₆ octahedron, angles 85 to 95°]", "Pa": "6 S (2 at 2.61 and 4 at 2.69 Å) [PaS₆ octahedron, angles 81 to 99°]", "S1": "1 Ag at 2.50 Å, 2 Mn at 2.56 Å and 1 Pa at 2.61 Å", "S2": "1 Mn at 2.62 Å, 1 Ag at 2.65 Å and 2 Pa at 2.69 Å"}, "shortest_distances_of_other_pairs_Å": {"Mn–Mn": 3.77, "Mn–Pa": 3.79, "Ag–Pa": 3.98}, "lowest_mixture_of_other_formulas": [{"formula": "AgPaS3", "space_group": "Cmcm", "share_of_atoms": 0.714, "formation_energy_eV_per_atom": -1.292, "structure_is_from": "our own calculations"}, {"formula": "MnS", "space_group": "F-43m", "share_of_atoms": 0.286, "formation_energy_eV_per_atom": -1.12, "structure_is_from": "the Materials Project"}], "energy_above_that_mixture_meV_per_atom": -5}, "notes_on_the_results": {"notes": ["Through its 4 S, Ag shares corners with 6 Mn and 6 Pa. Through its 6 S, Mn shares edges with 2 Mn and 4 Pa, and corners with 6 Ag. Through its 6 S, Pa shares edges with 4 Mn and 2 Pa, and corners with 6 Ag.", "The formation energy is relative to fcc Ag, antiferromagnetic δ-Mn (lower in r²SCAN than its usual form), tetragonal Pa and orthorhombic S₈.", "The MnS in the mixture lies 45 meV per atom below its usual form, which is in space group Fm-3m (COD 9008675).", "Its band edges weren't searched for again with spin–orbit coupling, so its gap with that may be too wide.", "Without a U, the gap in r²SCAN of a compound with moments on an open d shell can be several times too narrow."]}, "run_times": {"relaxation_and_ground_state": ["The learned potential PET-OMat, first guess at the structure, which DFT may not use (14 atoms): 7 s on 4 vCPUs (AMD EPYC).", "r²SCAN single point, 3 runs (14 atoms, spin-polarised): from 17 s (3×3×3 k-mesh) to 22 s (72 k-points, light settings) on 4 vCPUs (Intel Xeon), summing to 61 s.", "r²SCAN single point, 9 runs (spin-polarised): from 9 s (14 atoms, 4×4×4 k-mesh, light settings) to 52 s (28 atoms, 64 k-points) on 16 vCPUs, summing to 3.0 min.", "r²SCAN relaxation, 2 runs (spin-polarised): 33 s (14 atoms, 4×4×4 k-mesh, 7 steps) and 63 s (28 atoms, 64 k-points, 5 steps) on 16 vCPUs (Intel Xeon).", "r²SCAN single point with band energies, 3 runs (28 atoms, spin-polarised): from 20 s (24 k-points, bands at 11 k-points) to 1.8 min (64 k-points, bands at 72 k-points) on 16 vCPUs (Intel Xeon), summing to 3.0 min.", "r²SCAN+SOC single point with band energies (28 atoms, 24 k-points, bands at 11 k-points): 63 s on 16 vCPUs (Intel Xeon).", "Together these used 2.4 vCPU-hours."]}}